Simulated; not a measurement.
{"formula": "Ba2GeS4", "space_group": "P2_1/m", "property": "band gap", "method": {"name": "HSE06, without phonons or spin–orbit coupling, but for the values that name the coupling", "program": "dft", "known_error": "In our tests on 150 semiconductors to which it gave 1 to 4 eV, HSE06 missed the measured gap by 0.3 eV on average, and was up to about 1 eV too narrow in ionic ones."}, "structure": {"cell": {"a": 6.7, "b": 6.789, "c": 8.904, "beta": 109.34}, "sites": [["Ba", "2e", 0.208, 0.25, 0.0417], ["Ba", "2e", 0.2944, 0.25, 0.5795], ["Ge", "2e", 0.7954, 0.25, 0.2143], ["S", "2e", 0.5838, 0.25, 0.3594], ["S", "2e", 0.6386, 0.25, 0.951], ["S", "4f", -0.008, 0.0061, 0.7241]], "relaxed_in": "r²SCAN+rVV10", "starting_structure": "a calculated one from the Open Quantum Materials Database"}, "values": {"band_gap_eV": 3.49, "gap_type": "direct", "valence_top_at": "Γ", "conduction_bottom_at": "Γ", "least_direct_gap_eV": 3.49, "band_gap_with_spin_orbit_eV": 3.49}, "ground_state": {"method": "r²SCAN+rVV10", "program": "dft", "energy_above_hull_meV_per_atom": 0, "band_gap_eV": 2.82, "magnetic_order": "none"}, "notes_on_the_results": {"notes": ["Spin–orbit coupling doesn't change the gap in r²SCAN on this structure, and so is taken not to change HSE06's."]}, "run_times": {"this_property": ["HSE06 single point with band energies (14 atoms, 24 k-points, bands at 6 k-points): 23 s on 16 vCPUs (AMD EPYC).", "r²SCAN single point, 2 runs (14 atoms): 12 s (24 k-points) and 26 s (96 k-points) on 4 vCPUs (AMD EPYC).", "r²SCAN single point with band energies (14 atoms, 24 k-points, bands at 84 k-points): 16 s on 16 vCPUs (AMD EPYC).", "r²SCAN single point with band energies (14 atoms, 24 k-points, bands at 21 k-points): 18 s on 4 vCPUs (AMD EPYC).", "r²SCAN+SOC single point with band energies (14 atoms, 24 k-points, with a search for the band edges over many further k-points): 18 s on 16 vCPUs (AMD EPYC).", "Together these used 19 vCPU-minutes.", "Of these, the runs added for a study of the band edges with spin–orbit coupling (methods run: r²SCAN, r²SCAN+SOC) used 13 vCPU-minutes.", "A calculation may also rest on runs that weren't added for it."]}}